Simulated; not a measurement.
{"formula": "Sr5BiNi2O10", "space_group": "I4/mmm", "property": "magnetic ground state among collinear orders", "method": {"name": "r²SCAN+U (U = 2.4 eV on Ni)", "program": "dft", "known_error": "On oxides and halides with a U in our tests, it told rightly whether a magnet has a net moment or is an antiferromagnet in 158 of 184, missed measured ordered moments by 0.3 μB on average, and gave an order to 10 of 11 that really have none. Its competing phases and elements may have used one too. Put on one zero, their energies agreed within 0.13 meV per atom in nine of ten, but about one magnetic run in fifty ended in another state."}, "notes": ["The moments are spins alone, and a site's is that within a sphere whose radius is about 0.4 of its atom's shortest bond.", "A label such as O1 counts that element's sites, in the structure's order.", "The values with spin–orbit coupling rest on a further run, with no atom moved and the spins started along c. All the others leave it out.", "The polarisation is averaged over about 0.1 eV.", "Moments that are too large can reverse the polarisation's sign, as they do in iron."], "caution": "Some of these results are doubtful; see the notes after them.", "structure": {"cell": {"a": 5.312, "c": 17.667}, "sites": [["Sr", "2a", 0, 0, 0], ["Sr", "8g", 0, 0.5, 0.151], ["Bi", "2b", 0, 0, 0.5], ["Ni", "4e", 0, 0, 0.2463], ["O", "4c", 0, 0.5, 0], ["O", "4e", 0, 0, 0.1353], ["O", "4e", 0, 0, 0.3751], ["O", "8f", 0.25, 0.25, 0.25]], "relaxed_in": "r²SCAN+U (U = 2.4 eV on Ni)", "starting_structure": "a calculated one from the Materials Project"}, "values": {"magnetic_order": "ferromagnetic", "kind_of_order_is_decided_in_this_method": true, "net_moment_μB_per_formula_unit": 1.01, "magnetisation_T": 0.047, "site_moments_μB": {"Ni": 1.04, "O1": -0.03, "O2": -0.09, "O3": -0.16, "O4": -0.14}, "spin_polarisation_at_fermi_level_percent": 93, "with_spin_orbit": {"sizes_of_spin_moments_μB": {"Ni": 1.03, "O": {"from": 0.04, "to": 0.16}}, "net_spin_moment_μB_per_formula_unit": 1.0}, "without_it_on_the_same_k_points": {"sizes_of_spin_moments_μB": {"Ni": 1.03, "O": {"from": 0.03, "to": 0.15}}, "net_spin_moment_μB_per_formula_unit": 1.0}, "list_of_orders": [{"order": "parallel spins", "energy_meV_per_magnetic_atom": 0}, {"order": "spins opposed in none of the Ni–Ni pairs at 3.76 Å, none at 5.31 Å and half at 8.70 Å", "energy_meV_per_magnetic_atom": 16.5}, {"order": "spins opposed in none of the Ni–Ni pairs at 3.76 Å, none at 5.31 Å and all at 8.70 Å", "energy_meV_per_magnetic_atom": 32}, {"order": "spins opposed in half of the Ni–Ni pairs at 3.76 Å, all at 5.31 Å and none at 8.70 Å", "energy_meV_per_magnetic_atom": 122}, {"order": "spins opposed in all of the Ni–Ni pairs at 3.76 Å, none at 5.31 Å and none at 8.70 Å (0.6 μB on Ni)", "energy_meV_per_magnetic_atom": 238}]}, "ground_state": {"method": "r²SCAN+U", "program": "dft", "energy_above_hull_meV_per_atom": 67}, "notes_on_the_results": {"notes": ["By their coarse meshes of k-points, the list's energies can be several meV off.", "The pairs that O bridges at over 140° are Ni–O–Ni at 3.76 Å (180°).", "This is the lowest state found from ten collinear starts. The list's distances and energies, per Ni, are from rougher runs with fewer k-points, on the structure relaxed from parallel spins. With the two compared states relaxed and with the full k-points, the best other state of short period lies 15.7 meV per Ni higher. An order that turns over less often, as with two layers up and two down, lies closer to parallel spins, at +10.5 meV per Ni with the full k-points, but isn't counted as the best other state. The list leaves out further states, from +165 up.", "The electrons with a U may settle in several states, and this is the lowest that a search found in this cell.", "The minority spin has a gap of 1.50 eV, with the Fermi level within 0.05 eV of its lower edge.", "The crystal comes out as a metal with its U, which suits insulators: a U favours moments, and an order of charges or orbitals that would open a gap can be missed."]}}